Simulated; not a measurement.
{"film": "amorphous In–Sn–Zn oxide (In:Sn:Zn = 1:1:1)", "defect": "an oxygen vacancy", "series": "Oxygen vacancies in amorphous In–Sn–Zn oxide (In:Sn:Zn = 1:1:1), from site to site", "method": "Plane-wave PAW DFT in our DFT code, at the one k-point (¼, ¼, ¼) and at the film's own fixed lattice. r²SCAN found the structures, with the middle of a smooth cutoff at 330 eV in the searches and then at 540 eV. HSE06, DD-PBE0 and HISS are single points at those structures, at 510 eV. DD-PBE0 has 1/ε∞ = 0.256 of exact exchange, by the film's calculated ε∞, and HISS is a double range-separated hybrid. An even number of electrons was relaxed without spin, and then tested for a lower magnetic state in r²SCAN, but in the hybrids only at saddles with a narrow gap. \"HSE06, relaxed\" is no single point, but has each structure converged again in HSE06. At each charge DFT relaxed starting structures about the site, and for a full shell that stayed there a learned potential proposed more. The lowest form at the site was taken, which needn't be the lowest in the cell. Where hops were searched, it then settled, step by step, into any lower minimum that it reaches with its electrons kept, either over less than 0.2 eV or, if that minimum is no hop away, by a way no higher than its lowest hop. Values are for the settled form unless they say otherwise. A vacancy lies at that O site of the perfect film which is left over when all O are matched to those by the least movement, so it can move while trapped electrons stay on some of the same metals. An ionised one often settles at another site, and its main level then includes that move. Annealing, which wasn't done, would let an ionised one find lower sites and the glass close up further about it, and so raise its levels. Where no other start held two electrons, some moved metals or an O by 1 to 3 Å to make room for them, and how fast such a form arises is unknown. A formation energy has the Fermi level at the conduction edge, counts O from ½O₂ and H from ½H₂ at rest, and has Kumagai and Oba's correction for a charge's images. A level (q/q′) is the Fermi level at which those charges tie. Levels are counted from the same method's conduction edge in the perfect cell, with its atoms at rest, so a negative one is in the gap and a positive one in the band. That edge is at Γ, from a 2×2×2 mesh. Electrons that spread over more than a quarter of the atoms are the band's, and give no value. Atoms' shares and charges, lengths and harmonic wavenumbers are r²SCAN's. A free energy adds the ideal gas and three modes for each atom that comes or goes, and no other change in the film's vibrations or edges. To see whether the glass itself had relaxed, each full shell's form was undone, with any missing O put back in the best of up to 25 holes. A form one hop away wasn't, and may include such a gain. It's the end of one of the lowest few hops, and others may end lower. A metal counts as bonded to O and to H within 2.65 and 2.45 Å for In, 2.6 and 2.35 Å for Sn and 2.5 and 2.25 Å for Zn. A bond to O is broken or made if it passes that by 0.15 Å on both sides. Coordinates are in Å from the O, the vacant site, the H or the middle of two H.", "film's_making": "The film is modelled by 6 cubic and periodic cells of 150 atoms, with no surface and no hydrogen of their own. They're fully oxidised (In at +3, Sn at +4, Zn at +2), so no cation dopes them, and they have no carriers. A learned potential cooled each from a melt, at 30 K/ps from 1,900 to 700 K, at no pressure. Its cations began mixed at random, and cells so small can't show whether they would separate. 1 more of this film's cells was dropped for beginning to crystallise. r²SCAN relaxed the cells to zero pressure, though a cube keeps a shear stress, mostly of 1 to 2 GPa, and aged them: it put a vacancy (neutral, and +2) or a proton at each O, or a hydride beside each metal atom, relaxed, undid that and relaxed again, and kept forms that were over 0.04 eV lower with no O–O or metal–metal bond. A wider search can still find lower ones. A sputtered or ALD film isn't made so, and its structure may differ.", "known_errors": "A random sample of defects was repeated, across some tens of amorphous oxides of In or Sn with various other cations. At the same structures, 34 r²SCAN levels differed in VASP by 0.03 eV, and 70 formation energies by 0.05 (root mean squares; 2 and 4% of the gap). From each method's conduction edge, 136 levels lay on average 0.53 eV higher in r²SCAN than in the RPA with G₀W₀'s edge, and 0.38 higher in HSE06 (20 and 14% of G₀W₀'s gap). DD-PBE0's and HISS's differed from the RPA's by 2 and 4% of it (root mean squares), though their gaps are 19 and 23% wider. None of those was a one-electron level, or that of a hydroxyl's own search. The following tests are of the same methods in amorphous In–Ga–Zn oxides, and not in this film. At 34 sites r²SCAN's search was repeated with twice the effort and another seed. Of their 60 forms, 49 kept their energy within 0.05 eV. Seven came out lower, by up to 0.4 eV (about 30% of r²SCAN's gap), and four higher, by up to 0.75. Forms in five compositions were relaxed again in cells eight times as large, in r²SCAN at the lower cutoff and with no new search. Some bare vacancies then gave their electrons to the band, and fell by 0.4 to 1.5 eV (30% of r²SCAN's gap or more), so the small cell can hold forms that a film wouldn't. They were all three neutral ones whose filled level lay within 0.3 eV of the conduction edge, three of 13 from there to 0.7, and seven of nine at +1 within 0.6, but none of 13 deeper forms. With electrons kept at the defect, 39 levels moved by 0.05 eV (root mean square; 4% of that gap), and 81 formation energies by 0.06, but 20 others, in which more than five atoms move over 0.5 Å, by 0.18 (15%). Where the ionised vacancy barely stays at its site, how far it settles depends on the search. ", "lab_check": "Nothing that this method gives for defects in this film has been checked against measurements. Against six measured amorphous oxides with Sn or Mg, HSE06's gaps were on average 31% too narrow, and HISS's and DD-PBE0's 12 and 15% off (root mean squares). What follows is of the same method in oxides of In, Ga and Zn alone. We found no measured thermodynamic level or formation energy of this defect in an amorphous film, so those and their trends with composition are unchecked. In crystalline ZnO, each method makes the vacancy deep, with no stable +1 charge, as is observed. Its filled level's depth there was 32% (1.0 eV) less than its absorption peak's energy in HSE06, which misses our bar of 0.8 eV, and 9 to 11% less in DD-PBE0 and HISS. With no bar set, 53 neutral vacancies' filled levels in amorphous InGaZnO₄ were compared with the mean optical depths of states in two sorts of transistor, which were put down to vacancies only by comparison with DFT. On average HSE06's were 17 and 31% too shallow, DD-PBE0's 36 and 13% too deep, and HISS's within 15%. HSE06's gap of amorphous InGaZnO₄ is 21% under measured ones, and DD-PBE0's and HISS's are 8 to 9% over.", "cell": {"atoms": "In20 Sn20 Zn20 O90", "side_Å": 12.4, "film's_density_g/cm³": 6.49}, "site": "cell 2, site 106 (In2Sn2), an O that was chosen at random, apart from its cell's others, but its defect then led to a lower form of the cell, in which it needn't be a typical one", "that_O_in_the_perfect_film": {"its_metals_(and_how_many_O_each_has)": "Sn at 2.11 Å (6 O), In at 2.12 Å (5 O), Sn at 2.17 Å (6 O), In at 2.30 Å (6 O)", "Bader_charge_e": -1.31, "electron's_potential_energy_over_the_mean_at_O_eV": -0.42, "atoms_within_3.5_Å_xyz": "O 0.00 0.00 0.00; Sn 1.62 0.10 -1.35; In 0.02 0.33 2.09; Sn -2.12 0.43 -0.26; In -0.60 -2.16 -0.51; O -1.76 -0.92 -1.74; O -1.76 1.35 1.50; O 1.47 -1.96 -1.10; O -1.99 -1.61 1.11; O 2.55 1.15 0.29; O 1.08 1.87 -2.07; O -2.16 1.99 -1.41; O 1.88 -0.74 2.58; O 0.52 -3.05 1.14; O 0.77 2.22 2.50; Zn -0.57 2.83 -1.92"}, "cell's_gap_eV": {"r²SCAN": 0.98, "HSE06": 2.04, "DD-PBE0": 2.78, "HISS": 2.97, "HSE06, relaxed": 2.1}, "calculated_static_permittivity_in_the_correction": 15.0, "charges": [{"charge": "+2", "starting_structures": "29, of which 4 went to another place or bonding", "has_settled_at_another_O_site": {"its_metals_(and_how_many_O_each_has)": "Sn at 2.04 Å (6 O), In at 2.10 Å (6 O), In at 2.13 Å (5 O)", "Bader_charge_e": -1.27, "electron's_potential_energy_over_the_mean_at_O_eV": 0.08}, "from_the_chosen_site_Å": 2.64, "film's_change": {"furthest_move": "O by 2.36 Å", "move_over_0.5_Å": "5 O, 1 In and 2 Zn", "bonds_broken": "3 In–O and 3 Zn–O", "bonds_made": "5 In–O and 1 Sn–O"}, "atoms_within_3.5_Å_xyz": "Sn -0.46 1.21 1.40; O -0.61 -0.80 1.62; O -0.14 1.85 -0.44; In 1.32 -1.41 1.15; O 1.64 0.81 1.44; In -0.22 0.70 -2.27; O 1.27 -1.86 -1.14; O -2.18 0.12 -1.66; O -2.49 0.99 1.51", "formation_energy_eV": {"r²SCAN": 2.54, "HSE06": 2.61, "DD-PBE0": 3.28, "HISS": 3.63, "HSE06, relaxed": 2.68}, "of_which_the_images'_correction_in_r²SCAN_eV": 0.36, "a_lower_form_one_hop_away": {"hop": "the vacancy moves", "barrier_in_r²SCAN_eV": 0.62, "formation_energy_eV": {"r²SCAN": 2.17, "HSE06": 2.28, "DD-PBE0": 2.96, "HISS": 3.33, "HSE06, relaxed": 2.36}, "notes": ["This site's list of hops leaves it out, as its search keeps only one for each place and each highest saddle.", "As an exception, this one was undone too, in r²SCAN at the lower cutoff, which showed no gain of the film's own of over 0.05 eV."]}, "formation_energy_at_the_chosen_site,_before_it_settles_eV": {"r²SCAN": 2.73, "HSE06": 2.83, "DD-PBE0": 3.51, "HISS": 3.91, "HSE06, relaxed": 2.93}}, {"charge": "+1", "starting_structures": "5, of which 5 gave electrons to the conduction band", "no_form": "r²SCAN found none here, and the hybrids weren't tried."}, {"charge": "0", "starting_structures": "37, of which 1 trapped their charge elsewhere in the film and 10 gave electrons to the conduction band", "trapped_electrons": {"of_the_highest_filled_level": "Sn with 5 O has 24% (and gains 0.90 e), In with 5 O has 5% (and gains 0.11 e)", "closest_of_those_metals": "Sn–In at 3.44 Å, against 3.80 in the perfect film"}, "film's_change": {"furthest_move": "O by 1.14 Å", "move_over_0.5_Å": "3 O, 1 Sn and 1 Zn", "bonds_broken": "1 Sn–O and 2 Zn–O", "bonds_made": "1 In–O"}, "atoms_within_3.5_Å_xyz": "Sn 1.51 0.01 -1.24; In 0.26 0.19 1.96; Sn -2.33 0.36 -0.26; O -1.54 1.15 1.39; O -1.48 -0.75 -1.72; In -0.68 -2.24 -0.52; O 0.30 -1.98 1.39; O -2.24 -1.55 0.87; O 2.64 1.19 0.35; O 1.07 1.82 -2.02; O 1.37 -2.50 -1.06; Zn -0.43 2.78 -1.32; O -2.16 1.99 -1.33; O 0.86 2.14 2.49", "trapped_electrons'_Kohn–Sham_level_eV": {"r²SCAN": -0.21, "HSE06": -0.7, "DD-PBE0": -1.38, "HISS": -1.14, "HSE06, relaxed": -0.84}, "formation_energy_eV": {"r²SCAN": 3.59, "HSE06": 3.22, "DD-PBE0": 3.25, "HISS": 3.61, "HSE06, relaxed": 3.19}}], "level_(+2/0)_from_the_conduction_edge_eV": {"r²SCAN": 0.52, "HSE06": 0.31, "DD-PBE0": -0.01, "HISS": -0.01, "HSE06, relaxed": 0.26}, "that_level_with_the_lower_forms_one_hop_away_eV": {"r²SCAN": 0.71, "HSE06": 0.47, "DD-PBE0": 0.15, "HISS": 0.14, "HSE06, relaxed": 0.42}, "stable_charge_at_the_conduction_edge,_before_any_hop": {"r²SCAN": "+2", "HSE06": "+2", "DD-PBE0": "0", "HISS": "0", "HSE06, relaxed": "+2"}, "those_methods_agree_on_it": false, "levels_with_every_charge_at_the_chosen_site_eV": {"(+2/0)": {"r²SCAN": 0.43, "HSE06": 0.19, "DD-PBE0": -0.13, "HISS": -0.15, "HSE06, relaxed": 0.13}}, "notes": ["Adding this defect and undoing it lowered the cell by 0.08 eV in r²SCAN, so the search began again from the lower cell, in which the chosen O may have moved, and all values are counted from that.", "At charge +2, the film doesn't go back once the defect is undone, but in r²SCAN stays 0.15 eV over where it began.", "At charge 0, in r²SCAN, the highest filled level lies over the conduction edge or within 0.3 eV of it, so in a larger cell the band may take its electrons.", "In DD-PBE0 and HISS, the other charge is the stable one after that hop."], "note_on_the_runs": "A run of rough relaxations has up to four, with the time of all and the steps of the longest.", "run_times": ["rough r²SCAN relaxations of a search, in our DFT code, 111 runs (149 to 150 atoms): 58 to 2,984 s each on 4 vCPUs (AMD EPYC, Intel Xeon).", "relaxations with a learned potential, and not DFT, 4 runs (149 atoms): 7 to 11 s each on one shared H100.", "r²SCAN relaxation and single point, in our DFT code, 8 runs (149 to 150 atoms): 133 to 380 s each on 8 vCPUs (AMD EPYC, Intel Xeon).", "single points in HSE06, DD-PBE0, HISS, with the search for lower states, in our DFT code, 5 runs (149 to 150 atoms): 36 to 44 s each on one H100.", "HSE06 relaxation and single point, in our DFT code, 5 runs (149 to 150 atoms): 19 to 38 s each on one H100.", "the molecule O₂ in each method, in our DFT code (2 atoms): 66 s on one H200.", "r²SCAN force constants by finite differences, in our DFT code (150 atoms): 249 s on 8 vCPUs (AMD EPYC).", "r²SCAN saddle search and single point, in our DFT code (149 atoms): 202 s on 8 vCPUs (AMD EPYC).", "single points in r²SCAN, HSE06, DD-PBE0, HISS, with the search for lower states, in our DFT code (150 atoms): 106 s on one H100.", "single points in HSE06, with the search for lower states, in our DFT code (150 atoms): 35 s on one H100."]}